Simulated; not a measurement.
{"property": "hyperfine couplings of a paramagnetic defect, as ESR and ENDOR would see them", "host": "rock-salt MgO", "formula": "MgO", "defect": "Tc on a site of Mg", "symbol": "Tc_Mg", "charge": 1, "spin_S": "1", "method": "Every coupling is calculated by DFT, and not measured, in the plane-wave PAW program VASP 6.6.1 (a patched build), with the tensors as in Szász, Hornos, Marsman and Gali (Phys. Rev. B 88, 075202). Each is under its method's name: the screened hybrid HSE06; DD-PBE0, an unscreened hybrid with a share of 1/ε∞ = 0.333 of exact exchange (with ε∞ from r²SCAN in our DFT code); the meta-GGA r²SCAN; or the GGA PBEsol. With less exact exchange a trapped carrier tends to spread further. The cell has 160 sites, on r²SCAN's lattice from our DFT code, with the Γ point alone, a cutoff of 405 eV and the PAW files Mg_pv, O and Tc_sv_GW. The starting structure and the spin came from an earlier search over sites, shapes and spins, in r²SCAN and HSE06 in our DFT code. HSE06 relaxed it at that spin, aiming at forces under 0.05 eV/Å. Each method was then made self-consistent at that one structure and spin, from HSE06's orbitals. The contact term includes VASP's perturbative term for the core's polarisation at O and Tc, which VASP finds with a GGA's potential in every method. It leaves out the frozen core's polarisation at Mg. No zero-field splitting is given, since this method can't give one for spins on heavier atoms or on separate anions. The calculation is scalar-relativistic, with no spin–orbit coupling, and so has no g shift and no orbital term. It has no vibrations either. Nuclear spins, moments and abundances are from EasySpin's table, after Stone (IAEA INDC(NDS)-0658 and 0650).", "lab_check": "For transition-metal guests' own nuclei, the method missed its check against 28 measured couplings: HSE06's median error in a coupling's size was 39%, with 8 within 30%. DD-PBE0's was 39%, r²SCAN's 51% and PBEsol's 48%. Even the 16 d³ and d⁵ ions of V to Fe, which have little orbital moment, were all too small in size in HSE06, by 30 to 57%. The 5 d⁷ and d⁸ ions of Co, Ni and Cu, whose orbital term is left out, were all too large, by 15 to 216%. For nuclei other than transition-metal guests' own, the method passed its check against 73 measured couplings of 45 centres: HSE06's median error in a coupling's size was 7%, with 65 within 30%. DD-PBE0's was 7%, r²SCAN's 10% and PBEsol's 19%. HSE06's median error in 16 measured quadrupole couplings' sizes was 8%, and 58 of 71 centres had the point group of their source's model. Signs weren't checked, and many of the measured values were read from abstracts or from others' tables. Another 8 measured centres have no finished calculation.", "known_error": "In tests in HSE06 on a few centres, the largest coupling of the atom with the most spin changed by up to 7% in a cell twice as large (5 centres, in SiC, AlN, Si₃N₄ and HfO₂), by up to 3% with a higher cutoff and finer grids (9 centres), and by under 1% when relaxed further (10). In the first two of those tests, weaker couplings changed by up to 11% and 6%. All of those were at the Γ point. For five more centres in smaller cells of InGaZnO₄, In₂O₃ and ZnO, three of them at a mean-value point, the higher cutoff and finer grids changed none by over 4%. In narrower gaps the spin reaches further, and the errors are larger: for Se⁺ in Si, in PBEsol, 512 sites on a mesh changed the nearest Si's coupling by about 20%, and a weaker one by over a factor of two. Each PAW file was tested on a few small radicals or free ions, against all-electron X2C in PySCF in the same functional, with the coupling's operator by our own code. Each isotope below has VASP's error in a for the worst test with s-like spin, and for the worst with pure p or d spin, whose a comes from polarisation alone, where there was such a test. Those errors are percentages of the all-electron HSE06 value, and a positive one lies on the side away from zero. With p or d spin, much of r²SCAN's and PBEsol's difference from HSE06 in a is this error in the core's treatment, so b and the atoms' spins compare the functionals more fairly. The field gradients weren't tested in that way. Quadrupole couplings of B, Zn, Ga, Ge and In may be somewhat off. Searching 47 defects again, with three times the random moves, found a state that was over 0.1 eV lower at 5 of their 154 stable charges (3%), all in oxides.", "definitions": "Couplings are for H = S·A·I, with the state's whole spin S, and include the sign of the isotope's magnetic moment. The isotropic part a is the contact term. The axial part b is half of the dipolar principal value of largest size, so an axial tensor has a + 2b along its axis and a − b across it. At g = 2, 28.0 MHz splits a line by 1 mT. Vzz is the electric field gradient's principal value of largest size, and η is |Vxx − Vyy|/|Vzz|. In the methods other than HSE06, b and Vzz are from the principal values whose axes lie nearest to HSE06's. An atom's spin is the net spin, in electrons, of all the space that is nearer to it than to any other atom, so a vacancy's is shared among its neighbours. The parts by angular momentum are those within its PAW sphere, which misses much of a diffuse orbital and can take in some of a neighbour's. Places are in Å from the defect's middle. They and the axes are in the Cartesian frame of the primitive cell below. A small v is a vacancy.", "notes": ["Spin lies in the d shell of Tc. Except in high-spin d⁵ and octahedral d³, the missing orbital term can change its couplings by up to a factor of three, or even their sign."], "structure_in_HSE06": {"in_words": "One Tc lies on a 6-fold site of Mg, with 6 O at 2.05 to 2.12 Å.", "atoms_as_element_x_y_z_spin": ["Tc 0.00 0.00 0.00 1.64", "O 0.00 -2.05 0.00 0.10", "O 0.00 2.05 0.00 0.10", "O 0.00 0.00 2.12 0.03", "O 0.00 0.00 -2.12 0.03", "O 2.12 0.00 0.00 0.03", "O -2.12 0.00 0.00 0.03"]}, "spin_on_all_atoms_by_element": {"HSE06": {"Mg": 0.01, "O": 0.35, "Tc": 1.64}, "DD-PBE0": {"Mg": 0.01, "O": 0.33, "Tc": 1.66}, "r²SCAN": {"Mg": 0.02, "O": 0.38, "Tc": 1.6}, "PBEsol": {"Mg": 0.03, "O": 0.43, "Tc": 1.54}}, "isotopes": {"⁹⁹Tc": {"I": "9/2", "γ/2π_MHz/T": 9.629, "Q_barn": -0.129, "natural_abundance_percent": 0.0, "tests_on_radicals": {"with pure d spin": {"all_electron_a_in_HSE06_MHz": -621, "VASP's_error_percent": {"HSE06": 1, "r²SCAN": 2, "PBEsol": 0}}}}, "¹⁷O": {"I": "5/2", "γ/2π_MHz/T": -5.774, "Q_barn": -0.0256, "natural_abundance_percent": 0.038, "tests_on_radicals": {"with s-like spin": {"all_electron_a_in_HSE06_MHz": -275, "VASP's_error_percent": {"HSE06": 3, "r²SCAN": 15, "PBEsol": 6}}, "with pure p spin": {"all_electron_a_in_HSE06_MHz": -58.8, "VASP's_error_percent": {"HSE06": 5, "r²SCAN": 69, "PBEsol": 19}}, "VASP's_error_in_b_in_HSE06_percent": 2}}, "²⁵Mg": {"I": "5/2", "γ/2π_MHz/T": -2.608, "Q_barn": 0.199, "natural_abundance_percent": 10.0, "tests_on_radicals": {"with s-like spin": {"all_electron_a_in_HSE06_MHz": -177, "VASP's_error_percent": {"HSE06": 0, "r²SCAN": -6, "PBEsol": 0}}, "VASP's_error_in_b_in_HSE06_percent": 1}}}, "about_the_shells": "No symmetry was imposed on the runs. The approximate point group has those of the crystal's operations that keep the nearby atoms within 0.07 Å (0.2 Å in a flexible network, if its bonds match), and the main spins and their couplings within 15%, in HSE06 or on a mesh if one was run. Spins and tensors are averaged over it, since the supercell and its k-point often have less symmetry than the defect. Where they split like nuclei by more than that, the group found is too low. A shell is the nuclei of one element that lie about as far from the defect's middle and whose principal values match within about 5% of the largest, by symmetry or by chance. Its values are their mean, and its place, neighbours and axis are those of one of them. Only the defect's own atoms, those with the most spin and the most strongly coupled are given, and none that lies nearly as close to the defect's image in the next cell. The values are for one frozen structure, whose spin can be gathered on fewer atoms than ESR finds. A real centre that hops or tunnels between like distortions shows their average, and one on another of the host's sites may differ.", "approximate_point_group": "D4h", "shells": [{"nucleus": "⁹⁹Tc", "count": 1, "role": "the defect's own and the one with the most spin in HSE06", "place_Å": "0.00 0.00 0.00", "neighbours": "6 O at 2.05 to 2.12 Å", "spin_on_each_atom": {"HSE06": 1.639, "DD-PBE0": 1.66, "r²SCAN": 1.605, "PBEsol": 1.537}, "spin_in_its_sphere_in_HSE06": {"s": 0.006, "p": 0.004, "d": 1.527, "f": 0.001}, "isotropic_a_MHz": {"HSE06": -350, "DD-PBE0": -395, "r²SCAN": -363, "PBEsol": -240}, "core's_part_of_a_in_HSE06_MHz": -74.9, "axial_b_MHz": {"HSE06": 70.2, "DD-PBE0": 70.9, "r²SCAN": 64.9, "PBEsol": 67.2}, "principal_values_in_HSE06_MHz": [-421, -421, -210], "axis_of_b_in_HSE06": "0.00 1.00 0.00", "quadrupole_coupling_eQVzz/h_MHz": {"HSE06": -42.4, "DD-PBE0": -42.6, "r²SCAN": -41.2, "PBEsol": -41.2}, "η_in_HSE06": 0.0}, {"nucleus": "¹⁷O", "count": 4, "place_Å": "0.00 0.00 -2.12", "from_the_nearest_atom_with_the_most_spin_Å": 2.12, "neighbours": "1 Tc at 2.12 Å and 5 Mg at 2.12 Å", "spin_on_each_atom": {"HSE06": 0.033, "DD-PBE0": 0.032, "r²SCAN": 0.036, "PBEsol": 0.042}, "spin_in_its_sphere_in_HSE06": {"p": 0.014}, "isotropic_a_MHz": {"HSE06": -0.21, "DD-PBE0": -0.19, "r²SCAN": -2.14, "PBEsol": 0.04}, "core's_part_of_a_in_HSE06_MHz": 1.29, "axial_b_MHz": {"HSE06": -3.16, "DD-PBE0": -3.07, "r²SCAN": -3.23, "PBEsol": -3.48}, "principal_values_in_HSE06_MHz": [-6.52, 3.44, 2.46], "axis_of_b_in_HSE06": "0.00 1.00 0.00", "quadrupole_coupling_eQVzz/h_MHz": {"HSE06": -2.87, "DD-PBE0": -2.84, "r²SCAN": -2.83, "PBEsol": -2.87}, "η_in_HSE06": 0.51}, {"nucleus": "¹⁷O", "count": 2, "place_Å": "0.00 -2.05 0.00", "from_the_nearest_atom_with_the_most_spin_Å": 2.05, "neighbours": "1 Tc at 2.05 Å and 5 Mg at 2.14 to 2.19 Å", "spin_on_each_atom": {"HSE06": 0.102, "DD-PBE0": 0.098, "r²SCAN": 0.111, "PBEsol": 0.119}, "spin_in_its_sphere_in_HSE06": {"s": 0.001, "p": 0.057}, "isotropic_a_MHz": {"HSE06": -2.01, "DD-PBE0": -2.47, "r²SCAN": -6.95, "PBEsol": -0.08}, "core's_part_of_a_in_HSE06_MHz": 5.17, "axial_b_MHz": {"HSE06": 4.21, "DD-PBE0": 4.11, "r²SCAN": 3.94, "PBEsol": 4.48}, "principal_values_in_HSE06_MHz": [6.41, -6.23, -6.23], "axis_of_b_in_HSE06": "0.00 1.00 0.00", "quadrupole_coupling_eQVzz/h_MHz": {"HSE06": -2.34, "DD-PBE0": -2.34, "r²SCAN": -2.3, "PBEsol": -2.23}, "η_in_HSE06": 0.0}, {"nucleus": "²⁵Mg", "count": 8, "place_Å": "2.14 -2.12 0.00", "from_the_nearest_atom_with_the_most_spin_Å": 3.02, "neighbours": "6 O at 2.07 to 2.14 Å", "spin_on_each_atom": {"HSE06": 0.002, "DD-PBE0": 0.001, "r²SCAN": 0.002, "PBEsol": 0.004}, "isotropic_a_MHz": {"HSE06": -0.52, "DD-PBE0": -0.43, "r²SCAN": -0.62, "PBEsol": -0.97}, "axial_b_MHz": {"HSE06": -0.16, "DD-PBE0": -0.16, "r²SCAN": -0.15, "PBEsol": -0.17}, "principal_values_in_HSE06_MHz": [-0.84, -0.36, -0.35], "axis_of_b_in_HSE06": "0.75 -0.67 0.00", "quadrupole_coupling_eQVzz/h_MHz": {"HSE06": -1.4, "DD-PBE0": -1.39, "r²SCAN": -1.44, "PBEsol": -1.41}, "η_in_HSE06": 0.83}, {"nucleus": "¹⁷O", "count": 16, "place_Å": "0.00 -4.20 2.09", "from_the_nearest_atom_with_the_most_spin_Å": 4.69, "neighbours": "6 Mg at 2.07 to 2.12 Å", "spin_on_each_atom": {"HSE06": 0.001, "DD-PBE0": 0.001, "r²SCAN": 0.001, "PBEsol": 0.001}, "isotropic_a_MHz": {"HSE06": -0.22, "DD-PBE0": -0.2, "r²SCAN": -0.29, "PBEsol": -0.29}, "core's_part_of_a_in_HSE06_MHz": 0.04, "axial_b_MHz": {"HSE06": -0.15, "DD-PBE0": -0.15, "r²SCAN": -0.17, "PBEsol": -0.18}, "principal_values_in_HSE06_MHz": [-0.52, -0.07, -0.06], "axis_of_b_in_HSE06": "0.00 0.84 -0.54", "quadrupole_coupling_eQVzz/h_MHz": {"HSE06": -0.1, "DD-PBE0": -0.1, "r²SCAN": -0.1, "PBEsol": -0.11}}], "agreement_between_methods": {"about": "Each is against HSE06. The overlap is 1 − Σ|s − s′|/Σ(|s| + |s′|) over all atoms, and is 1 where their spins are the same. The counts and the mean are over the shells above that have a principal value of 5 MHz or more in HSE06, and the mean is of the changes' sizes, in the principal value whose axis lies nearest to that of HSE06's largest.", "DD-PBE0": {"overlap_of_the_atoms'_spins": 0.99, "shells_with_the_same_sign_of_a": "3 of 3", "same_strongest_shell": true, "mean_change_in_the_largest_principal_value_percent": 8}, "r²SCAN": {"overlap_of_the_atoms'_spins": 0.98, "shells_with_the_same_sign_of_a": "3 of 3", "same_strongest_shell": true, "mean_change_in_the_largest_principal_value_percent": 40}, "PBEsol": {"overlap_of_the_atoms'_spins": 0.95, "shells_with_the_same_sign_of_a": "2 of 3", "same_strongest_shell": true, "mean_change_in_the_largest_principal_value_percent": 24}}, "host_crystal": {"space_group": "Fm-3m", "primitive_cell_Å": ["2.1019 -2.1019 0.0000", "-2.1019 0.0000 -2.1019", "2.1019 2.1019 0.0000"], "supercell_matrix": [[1, 4, 5], [-1, -2, 3], [3, -2, -1]], "nearest_image_Å": 12.6}, "run_times": ["a rough start in PBEsol or PBEsol+U, an HSE06 relaxation, and the couplings in HSE06 and then in the three other methods, in VASP (160 atoms): 5,284 s on 16 vCPUs (Intel Xeon)."]}